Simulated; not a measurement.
{"molecule": "Mo(cod)(CO)4", "what": "How tetracarbonyl(1,5-cyclooctadiene)molybdenum ionises, takes up an electron and breaks into ions, in the gas", "formula": "C12H12MoO4", "ligands": {"cod": "1,5-cyclooctadiene", "CO": "carbonyl"}, "about": "Each species is calculated as one molecule in vacuum, in its lowest form found. Molecules are chosen to fill series, and some have never been made.", "series": ["The ions of Mo(CO)4L (L neutral), in the gas", "The ions of Mo(cod)(CO)ₙ, in the gas", "Ions by the loss of L from Mo(CO)4L (L neutral), in the gas", "Ions by the loss of cod from Mo(cod)(CO)ₙ, in the gas", "Ions by the loss of CO from Mo(CO)4L (L neutral), in the gas", "Ions by the loss of CO from Mo(cod)(CO)ₙ, in the gas"], "method": {"program": "PySCF 2.15.1, with density fitting. Our own code converges most of its orbitals, by direct minimisation, moves the atoms, and does some of its sums in a faster order.", "structures": "Relaxed in ωB97X-D3(BJ) and def2-TZVP (def2-SVP on C and H past 12 atoms), with core potentials beyond Kr, and with diffuse s and p functions for an anion. Differences of its forces gave the harmonic vibrations. Hirshfeld's charges and spins rest on spherical, spin-restricted Hartree–Fock atoms in their ground configurations, with fractional fillings.", "search": "A neutral's shapes, conformers and spins were searched with the learned potential OrbMol-v2, and then with DFT. Each ion was relaxed in its likely spins, first in def2-SVP, from the neutral's structure, from forms that the potential proposed and, with up to 8 atoms, from stretched and bent ones. It's the lowest form that any start reached, even if its bonds changed. Other isomers weren't searched for, and may lie lower. For Mo(cod)(CO)3⁺, a low form with other bonds that the search had passed over was then tried in ωB97M-V. Whatever its spin, such a further form is given only if, with the shared terms, it's over 0.05 eV below the first in ωB97M-V, and below it in another functional too.", "energies": "Differences of single points on those structures, with all electrons and scalar relativity (X2C), in x2c-TZVPPall with diffuse s, p and d functions (on H, x2c-TZVPall with a diffuse s). Each electronic state is the lowest found in ωB97X-D3(BJ), and the other methods start from it. Open shells are unrestricted, and so is a singlet where that was found to lower it. The main method is ωB97M-V, whose VV10 term is added after convergence, and B2GP-PLYP is a double hybrid. Each species has the spin that is lowest in ωB97M-V, unless all three other functionals put another lower. PBE0, and r²SCAN more so, tend to spread a hole or an extra electron too widely, which makes such ions too stable. An anion counts only if it holds its electron, in ωB97M-V and at its own structure, since the energy of one that doesn't depends on the basis.", "shared_terms": "Every method's value includes the same spin–orbit shift, from two-component X2C with Boettger's screening, in a split-valence basis, with 30% exact and 70% non-collinear Slater exchange, whose spin part is scaled where a transition metal's spin would otherwise change. In tests that scaling itself lowered a state by up to 0.14 eV (2% of an ionisation energy), and which states had it isn't recorded. The shift can also miss much of a degenerate level's lowering, which matters most in small radicals of heavy metals. Adiabatic values and thresholds are for 0 K, with the same unscaled zero-point energies. Vertical ones have none. An affinity is positive where the anion lies below the neutral.", "neutrals_whose_search_was_refined_in_PBE0-D3(BJ)_in_dft": ["Mo(cod)(CO)4", "Mo(CO)4", "cod", "Mo(cod)(CO)3", "CO"]}, "checks_against_measurements": ["On 24 measured vertical ionisation energies of transition metals' compounds (d⁰ and d¹⁰ halides and oxides, metallocenes and two carbonyls), ωB97M-V is off by a mean of 0.22 eV (2.3%), which passes the limit of 5% that was set beforehand, as do its trends. It had no case like this one, so this counts as unchecked.", "On 23 measured adiabatic ionisation energies of transition metals' compounds (small oxides, carbonyls, Cp compounds and three monofluorides), ωB97M-V is off by a mean of 0.22 eV (2.9%), which passes the limit of 5% that was set beforehand, as do its trends. It had no case like this one, so this counts as unchecked.", "On 36 measured adiabatic electron affinities of transition metals' compounds (mostly oxides and carbonyls, with only two halides), ωB97M-V is off by a mean of 0.20 eV (9.8%), which passes the limit of 12% that was set beforehand, as do its trends. It had no case like this one, so this counts as unchecked.", "On 14 measured vertical detachment energies (two thirds of them of metal halides' closed-shell anions), ωB97M-V is off by a mean of 0.13 eV (2.7%), but that is too few to judge. It gave no value for 1 more. Its mean signed error is -2.0%, and its largest is 0.22 eV. Its differences between related molecules are 17% off, and 5 of the 5 that are clearly not zero have the right sign. The other methods' mean errors are PBE0-D3(BJ) 11.1% on 14, r²SCAN-D4 15.0% on 14, B2GP-PLYP-D3(BJ) 5.4% on 14, CCSD(T) 1.2% on 14.", "On 16 measured thresholds of dissociative ionisation (of halomethanes, three hydrides and three carbonyls), ωB97M-V is off by a mean of 0.25 eV (2.1%), which passes the limit of 3% that was set beforehand, as do its trends. It had no case like this one, so this counts as unchecked.", "Vertical affinities and the other thresholds have no check of their own."], "check_of_the_search": "120 of these molecules, of up to 25 atoms, were drawn at random and calculated again from other starts, with twice the search. Of 63 main-group ones, 59 kept their ionisation energies and adiabatic affinity within 0.05 eV (about 0.5% of an ionisation energy), and in 1 a value changed by over 0.2 eV or only one search found the ion. Of 57 with a transition metal, 54 kept their ionisation energies and adiabatic affinity within 0.05 eV (about 0.5% of an ionisation energy), and in none a value changed by over 0.2 eV or only one search found the ion.", "check_in_a_second_code": "Psi4 1.11 repeated ωB97M-V's single points for 56 small molecules drawn at random, from its own first guess and with no search for the electronic state. Of 99 adiabatic ionisation energies and affinities, 88 agree within 0.02 eV (about 0.2% of an ionisation energy, or 1% of an affinity), and 9 differ by over 0.1 eV. In 8 of those Psi4's total energies are the higher, as they would be if it stopped in a higher state. The median difference is 0.3 meV. ", "doubts": ["Some of these results are doubtful; see the notes after them."], "ionisation": {"vertical_ionisation_energy": {"eV": {"ωB97M-V": 7.1, "PBE0-D3(BJ)": 7.3, "r²SCAN-D4": 7.39, "B2GP-PLYP-D3(BJ)": 7.47}, "agreement": "They agree on its sign, and span 0.37 eV (5% of ωB97M-V's).", "of_which_eV": {"spin–orbit": 0.0}}, "adiabatic_ionisation_energy": {"eV": {"ωB97M-V": 6.79, "PBE0-D3(BJ)": 7.1, "r²SCAN-D4": 7.24, "B2GP-PLYP-D3(BJ)": 7.28}, "agreement": "They agree on its sign, and span 0.49 eV (7% of ωB97M-V's).", "of_which_eV": {"zero-point": -0.01, "spin–orbit": 0.0}}, "the_ion's_relaxation_from_the_neutral's_structure_in_ωB97M-V_eV": -0.31, "the_orbital_that_is_emptied_in_ωB97M-V": {"percent_on": {"Mo 4d": 67, "O 2p": 16, "C 2p": 14}, "rms_radius_Å": 1.8, "without_that_electron_it_is_a": "doublet"}}, "attachment": {"adiabatic_electron_affinity": {"eV": {"ωB97M-V": 0.05, "PBE0-D3(BJ)": 0.24, "r²SCAN-D4": 0.4, "B2GP-PLYP-D3(BJ)": 0.09}, "agreement": "They leave its sign open, as one is within 0.05 eV of zero, and span 0.35 eV.", "of_which_eV": {"zero-point": 0.13, "spin–orbit": 0.0}}, "anion's_vertical_detachment_energy": {"eV": {"ωB97M-V": 0.99, "PBE0-D3(BJ)": 1.22, "r²SCAN-D4": 1.28, "B2GP-PLYP-D3(BJ)": 1.01}, "agreement": "They agree on its sign, and span 0.29 eV (29% of ωB97M-V's).", "of_which_eV": {"spin–orbit": 0.0}}, "the_extra_electron's_orbital_in_the_relaxed_anion_in_ωB97M-V": {"percent_on": {"C 2p": 59, "O 2p": 20, "Mo 4d": 8, "C 2s": 5, "beyond the free atoms' filled and partly filled shells": 6}, "rms_radius_Å": 2.3, "without_that_electron_it_is_a": "singlet"}, "notes": ["At the neutral's structure, Mo(cod)(CO)4⁻ isn't bound in these calculations, so no vertical affinity is given.", "With its dipole of 4.8 D in ωB97M-V, the neutral may hold an electron very weakly at its own structure, farther out than these bases reach."]}, "breaking": {"a_threshold_is": "The least energy that an electron has to bring, for two parts at rest in their lowest forms. An ion can appear later than that, since no barrier or rate of breaking is calculated, and attachment happens only at the molecule's resonances, which aren't calculated either. A negative threshold means that the step gives out energy. To break a bond into neutrals or an ion pair, an electron usually has to excite the molecule first, which can take several eV more than the energy given. Only the breaks that are listed were calculated, and another, such as one within a ligand or the loss of H2 or HX, may need less.", "breaks": [{"parts": [{"species": "Mo(CO)4", "name": "tetracarbonylmolybdenum", "spins": {"Mo(CO)4": "singlet"}, "notes": ["Its ions weren't calculated here."]}, {"species": "cod", "name": "1,5-cyclooctadiene", "spins": {"cod": "singlet", "cod⁺": "doublet"}, "in_ωB97M-V_eV": {"adiabatic ionisation energy": 8.54}, "notes": ["No form of cod⁻ was found that holds its electron and lies less than 1 eV above cod, in ωB97X-D3(BJ) and without zero-point energy."]}], "thresholds": [{"bond dissociation energy at 0 K": "Mo(cod)(CO)4 → Mo(CO)4 + cod", "eV": {"ωB97M-V": 2.35, "PBE0-D3(BJ)": 2.31, "r²SCAN-D4": 2.27, "B2GP-PLYP-D3(BJ)": 2.58}, "agreement": "They agree on its sign, and span 0.31 eV (13% of ωB97M-V's).", "of_which_eV": {"zero-point": -0.09, "spin–orbit": 0.0}}, {"dissociative ionisation": "e⁻ + Mo(cod)(CO)4 → Mo(CO)4 + cod⁺ + 2 e⁻", "eV": {"ωB97M-V": 10.89, "PBE0-D3(BJ)": 10.65, "r²SCAN-D4": 10.51, "B2GP-PLYP-D3(BJ)": 11.1}, "agreement": "They agree on its sign, and span 0.59 eV (5% of ωB97M-V's).", "of_which_eV": {"zero-point": -0.15, "spin–orbit": 0.0}, "dissociation_energy_of_Mo(cod)(CO)4⁺_into_these_in_ωB97M-V_eV": 4.1}]}, {"parts": [{"species": "Mo(cod)(CO)3", "name": "tricarbonyl(1,5-cyclooctadiene)molybdenum", "spins": {"Mo(cod)(CO)3": "singlet", "Mo(cod)(CO)3⁺": "doublet", "Mo(cod)(CO)3⁻": "doublet"}, "in_ωB97M-V_eV": {"adiabatic ionisation energy": 6.59, "adiabatic electron affinity": 1.33}}, {"species": "CO", "name": "carbon monoxide", "spins": {"CO": "singlet", "CO⁺": "doublet"}, "in_ωB97M-V_eV": {"adiabatic ionisation energy": 14.21}, "notes": ["No form of CO⁻ was found that holds its electron and lies less than 1 eV above CO, in ωB97X-D3(BJ) and without zero-point energy."]}], "thresholds": [{"bond dissociation energy at 0 K": "Mo(cod)(CO)4 → Mo(cod)(CO)3 + CO", "eV": {"ωB97M-V": 1.51, "PBE0-D3(BJ)": 1.63, "r²SCAN-D4": 1.61, "B2GP-PLYP-D3(BJ)": 1.64}, "agreement": "They agree on its sign, and span 0.13 eV (9% of ωB97M-V's).", "of_which_eV": {"zero-point": -0.12, "spin–orbit": 0.0}}, {"dissociative ionisation": "e⁻ + Mo(cod)(CO)4 → Mo(cod)(CO)3⁺ + CO + 2 e⁻", "eV": {"ωB97M-V": 8.1, "PBE0-D3(BJ)": 8.55, "r²SCAN-D4": 8.67, "B2GP-PLYP-D3(BJ)": 8.74}, "agreement": "They agree on its sign, and span 0.64 eV (8% of ωB97M-V's).", "of_which_eV": {"zero-point": -0.14, "spin–orbit": 0.0}, "dissociation_energy_of_Mo(cod)(CO)4⁺_into_these_in_ωB97M-V_eV": 1.32}, {"dissociative ionisation": "e⁻ + Mo(cod)(CO)4 → Mo(cod)(CO)3 + CO⁺ + 2 e⁻", "eV": {"ωB97M-V": 15.73, "PBE0-D3(BJ)": 15.61, "r²SCAN-D4": 15.45, "B2GP-PLYP-D3(BJ)": 15.67}, "agreement": "They agree on its sign, and span 0.28 eV (2% of ωB97M-V's).", "of_which_eV": {"zero-point": -0.11, "spin–orbit": 0.0}, "dissociation_energy_of_Mo(cod)(CO)4⁺_into_these_in_ωB97M-V_eV": 8.94}, {"dissociative attachment": "e⁻ + Mo(cod)(CO)4 → Mo(cod)(CO)3⁻ + CO", "eV": {"ωB97M-V": 0.18, "PBE0-D3(BJ)": 0.19, "r²SCAN-D4": 0.1, "B2GP-PLYP-D3(BJ)": 0.19}, "agreement": "They agree on its sign, and span 0.09 eV (50% of ωB97M-V's).", "of_which_eV": {"zero-point": -0.2, "spin–orbit": 0.0}, "dissociation_energy_of_Mo(cod)(CO)4⁻_into_these_in_ωB97M-V_eV": 0.23}, {"ion pair": "e⁻ + Mo(cod)(CO)4 → Mo(cod)(CO)3⁻ + CO⁺ + e⁻", "eV": {"ωB97M-V": 14.4, "PBE0-D3(BJ)": 14.17, "r²SCAN-D4": 13.93, "B2GP-PLYP-D3(BJ)": 14.22}, "agreement": "They agree on its sign, and span 0.47 eV (3% of ωB97M-V's).", "of_which_eV": {"zero-point": -0.19, "spin–orbit": 0.0}}]}], "notes": ["Some or all of the channels that give an ion of Mo(CO)4 are missing here, and they may need much less than those given."]}, "structures": [{"species": "Mo(cod)(CO)4", "spin": "singlet", "in_ωB97X-D3(BJ)": {"parts": [{"part": "Mo", "count": 1, "Hirshfeld_charge_e": 0.24}, {"part": "cod", "count": 1, "distances_Å": {"Mo–C": [2.393, 2.393, 2.402, 2.403]}, "Hirshfeld_charge_e": 0.05}, {"part": "CO", "count": 2, "distances_Å": {"Mo–C": 2.042}, "Hirshfeld_charge_e": -0.04}, {"part": "CO", "count": 2, "distances_Å": {"Mo–C": 1.993}, "Hirshfeld_charge_e": -0.11}], "angles_degrees": {"C–Mo–C": [85, 86, 93, 167], "C–Mo–cod": [96, 133]}, "zero_point_energy_eV": 5.962, "atoms_Å": "Mo 0.000 0.000 0.000; C -0.837 -2.224 2.309; C -0.952 -0.846 2.990; C -1.200 0.314 2.046; C -2.146 0.309 1.034; C -3.100 -0.855 0.794; C -2.603 -1.935 -0.187; C -1.099 -2.113 -0.234; C -0.290 -2.214 0.887; H -0.186 -2.864 2.923; H -1.817 -2.724 2.299; H -0.027 -0.638 3.548; H -1.758 -0.872 3.746; H -0.853 1.289 2.404; H -2.468 1.283 0.656; H -4.051 -0.449 0.416; H -3.341 -1.310 1.767; H -3.073 -2.905 0.061; H -2.949 -1.689 -1.202; H -0.705 -2.507 -1.176; H 0.693 -2.672 0.743; C -1.196 0.318 -1.625; O -1.822 0.531 -2.559; C 1.410 -0.513 -1.311; O 2.220 -0.822 -2.067; C 1.495 -0.083 1.390; O 2.368 -0.101 2.129; C 0.423 1.943 -0.133; O 0.657 3.067 -0.197"}}, {"species": "Mo(cod)(CO)4⁺", "spin": "doublet", "⟨S²⟩_in_ωB97M-V": 0.75, "starts_relaxed": {"by the learned potential": 30, "by DFT": 2}, "in_ωB97X-D3(BJ)": {"parts": [{"part": "Mo", "count": 1, "Hirshfeld_charge_e": 0.37, "Hirshfeld_spin": 0.71}, {"part": "cod", "count": 1, "distances_Å": {"Mo–C": [2.388, 2.388, 2.395, 2.395]}, "Hirshfeld_charge_e": 0.34, "Hirshfeld_spin": 0.05}, {"part": "CO", "count": 2, "distances_Å": {"Mo–C": 2.064}, "Hirshfeld_charge_e": 0.04, "Hirshfeld_spin": 0.0}, {"part": "CO", "count": 2, "distances_Å": {"Mo–C": 2.102}, "Hirshfeld_charge_e": 0.11, "Hirshfeld_spin": 0.12}], "angles_degrees": {"C–Mo–C": [87, 88, 93, 172], "C–Mo–cod": [94, 133]}, "zero_point_energy_eV": 5.951, "atoms_Å": "Mo 0.000 0.000 0.000; C -0.815 -2.214 2.306; C -0.957 -0.836 2.985; C -1.194 0.327 2.042; C -2.138 0.330 1.028; C -3.096 -0.830 0.781; C -2.600 -1.931 -0.179; C -1.096 -2.108 -0.235; C -0.279 -2.210 0.879; H -0.153 -2.841 2.920; H -1.785 -2.733 2.294; H -0.059 -0.621 3.581; H -1.788 -0.862 3.711; H -0.841 1.301 2.398; H -2.451 1.311 0.654; H -4.037 -0.420 0.389; H -3.349 -1.264 1.760; H -3.049 -2.900 0.103; H -2.963 -1.728 -1.196; H -0.704 -2.503 -1.180; H 0.704 -2.670 0.725; C -1.274 0.282 -1.599; O -1.949 0.466 -2.492; C 1.467 -0.546 -1.403; O 2.247 -0.855 -2.160; C 1.458 -0.138 1.454; O 2.286 -0.203 2.227; C 0.467 2.046 -0.119; O 0.713 3.148 -0.166"}}, {"species": "Mo(cod)(CO)4⁻", "spin": "doublet", "⟨S²⟩_in_ωB97M-V": 0.76, "spins_relaxed": ["doublet", "quartet"], "starts_relaxed": {"by the learned potential": 28, "by DFT": 3}, "in_ωB97X-D3(BJ)": {"parts": [{"part": "Mo", "count": 1, "Hirshfeld_charge_e": 0.28, "Hirshfeld_spin": 0.09}, {"part": "cod", "count": 1, "distances_Å": {"Mo–C": [2.31, 2.326, 2.348, 2.354]}, "Hirshfeld_charge_e": -0.42, "Hirshfeld_spin": 0.25}, {"part": "CO", "count": 2, "distances_Å": {"Mo–C": 1.982}, "Hirshfeld_charge_e": -0.2, "Hirshfeld_spin": 0.08}, {"part": "CO", "count": 1, "distances_Å": {"Mo–C": 1.963}, "Hirshfeld_charge_e": -0.18, "Hirshfeld_spin": -0.02}, {"part": "CO", "count": 1, "distances_Å": {"Mo–C": 2.351}, "Hirshfeld_charge_e": -0.27, "Hirshfeld_spin": 0.52}], "angles_degrees": {"C–Mo–C": [77, 78, 89, 91, 92, 162], "C–Mo–cod": [96, 102, 133, 135]}, "zero_point_energy_eV": 5.836, "atoms_Å": "Mo 0.000 0.000 0.000; C 2.576 0.376 1.799; C 2.635 -1.135 1.513; C 1.572 -1.629 0.536; C 0.330 -2.128 0.951; C -0.119 -2.186 2.399; C 0.093 -0.871 3.175; C 0.038 0.390 2.315; C 1.183 0.969 1.731; H 3.050 0.596 2.780; H 3.180 0.891 1.036; H 2.559 -1.710 2.452; H 3.628 -1.378 1.101; H 1.947 -1.977 -0.432; H -0.167 -2.849 0.292; H 0.391 -3.021 2.924; H -1.193 -2.434 2.407; H 1.056 -0.896 3.711; H -0.679 -0.796 3.959; H -0.784 1.073 2.548; H 1.167 2.055 1.580; C -0.296 -0.741 -1.814; O -0.456 -1.179 -2.878; C -1.818 -0.515 0.534; O -2.902 -0.809 0.832; C -0.687 1.774 -0.551; O -1.082 2.816 -0.878; C 1.811 0.848 -1.235; O 1.943 1.370 -2.280"}}], "notes_on_the_results": {"doubts": ["ωB97M-V lies 0.44 eV outside the other functionals' range for e⁻ + Mo(cod)(CO)4 → Mo(cod)(CO)3⁺ + CO + 2 e⁻ (and over 0.3 eV for the adiabatic ionisation energy), so the main value is unsure. In smaller compounds of transition metals where it did so, CCSD(T) usually lay towards the others."]}, "run_times": ["ωB97X-D3(BJ) relaxations of a neutral species, with its vibrations, and its single points in four functionals and with spin–orbit coupling, and its ions at that structure, its Hartree–Fock orbitals and its dipole in small fields, in PySCF (29 atoms): 2,866 s on 32 vCPUs (Intel Xeon).", "search over the ions' shapes, conformers and spins, with the learned potential OrbMol-v2, 3 runs (20 to 29 atoms): 85 to 269 s each on 4 vCPUs (AMD EPYC, Intel Xeon).", "ωB97X-D3(BJ) relaxations of a cation, with its vibrations, and its single points in four functionals and with spin–orbit coupling, in PySCF (29 atoms): 3,998 s on 32 vCPUs (Intel Xeon).", "ωB97X-D3(BJ) relaxations of an anion, with its vibrations, and its single points in four functionals and with spin–orbit coupling, in PySCF (29 atoms): 4,754 s on 32 vCPUs (Intel Xeon).", "ωB97X-D3(BJ) relaxations of a neutral species, with its vibrations, and its single points in four functionals and with spin–orbit coupling, in PySCF (9 atoms): 640 s on 8 vCPUs (AMD EPYC).", "ωB97X-D3(BJ) relaxations of a neutral species, with its vibrations, and its single points in four functionals and with spin–orbit coupling, and its ions at that structure, its Hartree–Fock orbitals and its dipole in small fields, in PySCF (20 atoms): 596 s on 8 vCPUs (AMD EPYC).", "ωB97X-D3(BJ) relaxations of a cation, with its vibrations, and its single points in four functionals and with spin–orbit coupling, in PySCF (20 atoms): 1,053 s on 8 vCPUs (AMD EPYC).", "ωB97X-D3(BJ) relaxations of an anion, in PySCF (20 atoms): 167 s on 8 vCPUs (AMD EPYC).", "ωB97X-D3(BJ) relaxations of a neutral species, with its vibrations, and its single points in four functionals and with spin–orbit coupling, and its ions at that structure, its Hartree–Fock orbitals and its dipole in small fields, in PySCF (27 atoms): 3,542 s on 16 vCPUs (AMD EPYC).", "ωB97X-D3(BJ) relaxations of a cation, with its vibrations, and its single points in four functionals and with spin–orbit coupling, in PySCF, 2 runs (27 atoms): 2,287 to 5,581 s each on 16 vCPUs (AMD EPYC, Intel Xeon).", "ωB97X-D3(BJ) relaxations of an anion, with its vibrations, and its single points in four functionals and with spin–orbit coupling, in PySCF (27 atoms): 6,651 s on 16 vCPUs (AMD EPYC).", "ωB97X-D3(BJ) relaxations of a neutral species, with its vibrations, and its single points in four functionals and with spin–orbit coupling, and its ions at that structure, its Hartree–Fock orbitals and its dipole in small fields, in PySCF (2 atoms): 21 s on 4 vCPUs (AMD EPYC).", "ωB97X-D3(BJ) relaxations of a cation, with its vibrations, and its single points in four functionals and with spin–orbit coupling, in PySCF (2 atoms): 26 s on 4 vCPUs (AMD EPYC).", "ωB97X-D3(BJ) relaxations of an anion, in PySCF (2 atoms): 14 s on 4 vCPUs (AMD EPYC)."]}